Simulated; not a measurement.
{"formula": "AgAl11O17", "space_group": "Ama2", "property": "elastic stiffness", "method": {"name": "r²SCAN, from the stresses under strains of about 1% with the atoms relaxed, at 0 K", "program": "dft", "known_error": "In our tests of r²SCAN on semiconductors and insulators without moments, the bulk modulus was typically 6% from the measured one (167 crystals), and the shear modulus 4%, mostly too high (57)."}, "notes": ["The constants are the independent ones, in Voigt's notation, with x along a and y in the plane of a and b.", "The first three moduli are a polycrystal's, as Hill's means of Reuss's and Voigt's bounds, and they give the sound speeds and the Debye temperature. The hydrostatic bulk modulus is a single crystal's, in the limit of zero pressure. The minimum conductivity is Cahill's estimate of what vibrations alone would carry in the same solid fully disordered, at high temperature, and isn't the crystal's.", "An elastically stable crystal can still have unstable vibrations.", "The remaining notes are on the crystal's structure and ground state.", "r²SCAN puts Cu's and Ag's filled d levels too high, so such a compound's gap is typically 0.8 to 1.5 eV too narrow, and can close."], "caution": "Some of these results are doubtful; see the notes after them.", "values": {"bulk_modulus_GPa": 164, "shear_modulus_GPa": 66.4, "young_modulus_GPa": 175, "poisson_ratio": 0.32, "elastically_stable": true, "elastic_constants_GPa": {"C11": 272, "C12": 69.0, "C13": 68.6, "C22": 342, "C23": 133, "C33": 343, "C44": 105, "C55": 30.9, "C66": 30.2}, "density_g_per_cm3": 3.67, "hydrostatic_bulk_modulus_GPa": 161, "bulk_modulus_bounds_GPa": [161, 166], "shear_modulus_bounds_GPa": [53.8, 79.0], "universal_anisotropy_index": 2.4, "bulk_over_shear_modulus": 2.46, "young_moduli_along_x_y_z_GPa": [252, 283, 284], "linear_compressibilities_along_x_y_z_per_TPa": [2.82, 1.7, 1.7], "longitudinal_sound_speed_km_per_s": 8.29, "transverse_sound_speed_km_per_s": 4.25, "mean_sound_speed_km_per_s": 4.77, "debye_temperature_K": 647, "minimum_lattice_thermal_conductivity_W_per_m_K": 1.9}, "structure": {"cell": {"a": 22.576, "b": 9.696, "c": 5.597}, "sites": [["Ag", "4b", 0.25, 0.1911, -0.0206], ["Al", "4a", 0, 0, 0.4062], ["Al", "8c", 0.0248, 0.3333, 0.4048], ["Al", "8c", 0.1064, 0.0832, 0.154], ["Al", "8c", 0.1076, 0.0839, 0.6566], ["Al", "8c", 0.1064, 0.3328, 0.9044], ["Al", "8c", 0.1756, 0.3334, 0.4053], ["O", "4b", 0.25, 0.3244, 0.378], ["O", "8c", 0.0498, 0.1572, 0.4049], ["O", "8c", 0.0498, 0.4212, 0.1408], ["O", "8c", 0.0496, 0.4214, 0.6694], ["O", "8c", 0.0555, 0.1664, 0.9044], ["O", "8c", 0.1412, -0.0001, 0.4048], ["O", "8c", 0.1459, 0.2493, 0.6596], ["O", "8c", 0.1459, 0.0026, 0.9064], ["O", "8c", 0.1453, 0.2484, 0.1504]], "relaxed_in": "r²SCAN", "starting_structure": "a calculated one from the Alexandria database"}, "ground_state": {"method": "r²SCAN", "program": "dft", "energy_above_hull_meV_per_atom": 43, "magnetic_order": "none"}, "notes_on_the_results": {"notes": ["The crystal is so anisotropic that its polycrystal's shear modulus, and what follows from that, is only a rough guide.", "The remaining notes are on the crystal's structure and ground state.", "The crystal's relaxation moved far from the starting structure."]}, "run_times": {"this_property": ["r²SCAN relaxation in a fixed cell for the elastic constants, 7 runs (58 atoms, 36 k-points): from 48 s (1 step) to 2.9 min (6 steps) on 16 vCPUs (Intel Xeon), summing to 14 min."]}}